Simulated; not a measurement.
{"formula": "SiC", "space_group": "P6_3mc", "property": "spontaneous polarisation and its reversal", "method": {"name": "r²SCAN, with a search for a non-polar structure from which the Berry phase could be followed, at 0 K", "program": "The DFT code, with our own scripts for that search", "known_error": "The error of these figures isn't known, since our tests against measurement counted no such run."}, "notes": ["Of three far references that were found, DFT was given only the two that a learned potential, PET-OMat, chose after relaxing each itself. No value here is the potential's.", "The remaining notes are on the crystal's structure and ground state.", "The gap in r²SCAN is typically 20 to 30% too narrow, by our tests."], "caution": "Some of these results are doubtful; see the notes after them.", "values": {"spontaneous_polarisation_μC_per_cm2": null, "switching_barrier_upper_bound_meV_per_atom": null, "polar_well_depth_upper_bound_meV_per_atom": null, "ideal_switching_field_upper_bound_MV_per_cm": null}, "structure": {"cell": {"a": 3.079, "c": 20.137}, "sites": [["Si", "2a", 0, 0, 0], ["Si", "2b", "1/3", "2/3", 0.1249], ["Si", "2b", "1/3", "2/3", 0.3751], ["Si", "2b", "1/3", "2/3", 0.75], ["C", "2a", 0, 0, 0.0938], ["C", "2b", "1/3", "2/3", 0.2186], ["C", "2b", "1/3", "2/3", 0.4688], ["C", "2b", "1/3", "2/3", 0.844]], "relaxed_in": "r²SCAN", "starting_structure": "a measured one from the Crystallography Open Database"}, "ground_state": {"method": "r²SCAN", "program": "dft", "energy_above_hull_meV_per_atom": 0, "magnetic_order": "none"}, "notes_on_the_results": {"notes": ["No polarisation or barrier is given. The reference is a non-polar structure halfway to the reversed crystal, but a point on the way to it couldn't be calculated. Each atom is taken straight to a nearby place of its kind in the reversed copy, so routes on which a group turns far, and most on which layers slide, aren't tried.", "Relaxed with its symmetry held, the reference has space group C2/c, and came out 872 meV per atom above the crystal.", "With its own axes and origin, it has a = 3.151 Å, b = 5.615 Å, c = 21.438 Å and beta = 93.5°, with Si at 4c (0.25, 0.25, 0), Si at 4e (0, 0.7015, 0.25), Si at 8f (0.0415, 0.0356, 0.3527), C at 4a (0, 0, 0), C at 4e (0, 0.0315, 0.25) and C at 8f (0.0434, 0.295, 0.8567).", "The reference lies so high that it says little of how firmly the crystal is polar, and no depth is given for the polar well.", "The search went on to far references, which take a large shear, or a shift of over 1.2 Å for some atom or 0.56 Å as a root mean square. Their paths' values are printed only for comparison, since a real crystal may well not switch by so long a route.", "A far one, in space group Cmce, lies 469 meV per atom above the crystal. Its unrelaxed path's barrier is 895 meV per atom, and it carries 194 μC/cm².", "A far one, in space group C2/c, lies 799 meV per atom above the crystal. It gives no polarisation, since a point on the way to it couldn't be calculated.", "The remaining notes are on the crystal's structure and ground state.", "One structure of this formula that might lie lower, SiC (a second form in space group R3m, with 98 atoms in its primitive cell), went uncalculated, so the energy above the hull may be too low."]}, "run_times": {"this_property": ["r²SCAN relaxation (16 atoms, 64 k-points, 18 steps): 25 s on 4 vCPUs (AMD EPYC).", "r²SCAN relaxation, 11 runs (16 atoms): from 6 s (64 k-points, 2 steps) to 18 s (270 k-points, 12 steps) on 16 vCPUs (AMD EPYC), summing to 96 s.", "r²SCAN single point with band energies, 5 runs (16 atoms): from 5 s (49 k-points, bands at 94 k-points) to 11 s (120 k-points, bands at 214 k-points) on 16 vCPUs (AMD EPYC), summing to 36 s.", "r²SCAN single point with band energies, 6 runs (16 atoms): from 6 s (144 k-points, bands at 30 k-points) to 8 s (49 k-points, bands at 57 k-points) on 4 vCPUs (AMD EPYC), summing to 44 s.", "r²SCAN single point with Berry-phase polarisation, 20 runs (16 atoms): from 16 s (242 k-points) to 42 s (588 k-points) on 16 vCPUs (AMD EPYC), summing to 8.8 min.", "r²SCAN single point with Berry-phase polarisation (16 atoms, 242 k-points): 19 s on 4 vCPUs (AMD EPYC).", "r²SCAN single point with Berry-phase polarisation, stopped by an error, 4 runs (16 atoms): from 15 s (675 k-points) to 25 s (588 k-points) on 16 vCPUs (AMD EPYC), summing to 86 s.", "The learned potential PET-OMat, screening of polarisation-switching paths (16 atoms, 3 paths): 22 s on 4 vCPUs (Intel Xeon).", "r²SCAN single point (16 atoms, 256 k-points): 5 s on 16 vCPUs (AMD EPYC).", "Together these used 3.5 vCPU-hours."]}}